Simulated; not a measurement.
{"property": "hyperfine couplings of a paramagnetic defect, as ESR and ENDOR would see them", "host": "wurtzite AlN", "formula": "AlN", "defect": "B on a site of Al next to Sc on a site of Al", "symbol": "B_Al–Sc_Al", "charge": 1, "spin_S": "1/2", "method": "Every coupling is calculated by DFT, and not measured, in the plane-wave PAW program VASP 6.6.1 (a patched build), with the tensors as in Szász, Hornos, Marsman and Gali (Phys. Rev. B 88, 075202). Each is under its method's name: the screened hybrid HSE06; DD-PBE0, an unscreened hybrid with a share of 1/ε∞ = 0.236 of exact exchange (with ε∞ from r²SCAN in our DFT code); the meta-GGA r²SCAN; or the GGA PBEsol. With less exact exchange a trapped carrier tends to spread further. The cell has 160 sites, on r²SCAN's lattice from our DFT code, with the Γ point alone, a cutoff of 400 eV and the PAW files Al_GW, B, N and Sc_sv. The starting structure and the spin came from an earlier search over sites, shapes and spins, in r²SCAN and HSE06 in our DFT code. HSE06 relaxed it at that spin, aiming at forces under 0.05 eV/Å. Each method was then made self-consistent at that one structure and spin, from HSE06's orbitals. To show the one k-point's error, which is probably smaller in the hybrids, PBEsol was also run on a 2×2×2 Monkhorst–Pack mesh. The contact term includes VASP's perturbative term for the core's polarisation at B, N and Sc, which VASP finds with a GGA's potential in every method. It leaves out the frozen core's polarisation at Al. The calculation is scalar-relativistic, with no spin–orbit coupling, and so has no g shift and no orbital term. It has no vibrations either. Nuclear spins, moments and abundances are from EasySpin's table, after Stone (IAEA INDC(NDS)-0658 and 0650).", "lab_check": "For nuclei other than transition-metal guests' own, the method passed its check against 73 measured couplings of 45 centres: HSE06's median error in a coupling's size was 7%, with 65 within 30%. DD-PBE0's was 7%, r²SCAN's 10% and PBEsol's 19%. HSE06's median error in 16 measured quadrupole couplings' sizes was 8%, and 58 of 71 centres had the point group of their source's model. Signs weren't checked, and many of the measured values were read from abstracts or from others' tables. Another 8 measured centres have no finished calculation.", "known_error": "In tests in HSE06 on a few centres, the largest coupling of the atom with the most spin changed by up to 7% in a cell twice as large (5 centres, in SiC, AlN, Si₃N₄ and HfO₂), by up to 3% with a higher cutoff and finer grids (9 centres), and by under 1% when relaxed further (10). In the first two of those tests, weaker couplings changed by up to 11% and 6%. All of those were at the Γ point. For five more centres in smaller cells of InGaZnO₄, In₂O₃ and ZnO, three of them at a mean-value point, the higher cutoff and finer grids changed none by over 4%. In narrower gaps the spin reaches further, and the errors are larger: for Se⁺ in Si, in PBEsol, 512 sites on a mesh changed the nearest Si's coupling by about 20%, and a weaker one by over a factor of two. Each PAW file was tested on a few small radicals or free ions, against all-electron X2C in PySCF in the same functional, with the coupling's operator by our own code. Each isotope below has VASP's error in a for the worst test with s-like spin, and for the worst with pure p or d spin, whose a comes from polarisation alone, where there was such a test. Those errors are percentages of the all-electron HSE06 value, and a positive one lies on the side away from zero. With p or d spin, much of r²SCAN's and PBEsol's difference from HSE06 in a is this error in the core's treatment, so b and the atoms' spins compare the functionals more fairly. The field gradients weren't tested in that way. Quadrupole couplings of B, Zn, Ga, Ge and In may be somewhat off. Searching 61 defects again, with three times the random moves, found a lower state at 7 of their 183 stable charges (4%).", "definitions": "Couplings are for H = S·A·I, with the state's whole spin S, and include the sign of the isotope's magnetic moment. The isotropic part a is the contact term. The axial part b is half of the dipolar principal value of largest size, so an axial tensor has a + 2b along its axis and a − b across it. At g = 2, 28.0 MHz splits a line by 1 mT. Vzz is the electric field gradient's principal value of largest size, and η is |Vxx − Vyy|/|Vzz|. In the methods other than HSE06, b and Vzz are from the principal values whose axes lie nearest to HSE06's. An atom's spin is the net spin, in electrons, of all the space that is nearer to it than to any other atom, so a vacancy's is shared among its neighbours. The parts by angular momentum are those within its PAW sphere, which misses much of a diffuse orbital and can take in some of a neighbour's. Places are in Å from the defect's middle. They and the axes are in the Cartesian frame of the primitive cell below. A small v is a vacancy.", "notes": ["The quadrupole coupling of Al may be somewhat too small, through its PAW file."], "structure_in_HSE06": {"in_words": "One Sc lies on a 4-fold site of Al, with 4 N at 2.03 to 2.12 Å. One B lies 0.60 Å from a 4-fold site of Al, with 3 N at 1.48 to 1.53 Å. Those two atoms are 3.17 Å apart.", "atoms_as_element_x_y_z_spin": ["Sc 0.00 1.15 1.10 0.00", "B 0.00 -1.15 -1.10 0.00", "N 0.00 -0.84 0.35 0.02", "N -1.34 -1.45 -1.77 0.01", "N 1.34 -1.45 -1.77 0.01", "N -1.67 2.19 0.61 0.00", "N 1.67 2.19 0.61 0.00", "N 0.00 1.21 3.18 0.00", "N 0.00 1.51 -1.89 0.82"]}, "spin_on_all_atoms_by_element": {"HSE06": {"Al": 0.01, "B": 0.0, "N": 0.99, "Sc": 0.0}, "DD-PBE0": {"Al": 0.01, "B": 0.0, "N": 0.99, "Sc": 0.0}, "r²SCAN": {"Al": 0.01, "B": 0.0, "N": 1.0, "Sc": 0.0}, "PBEsol": {"Al": 0.02, "B": 0.0, "N": 0.97, "Sc": 0.0}, "PBEsol on the mesh": {"Al": 0.02, "B": 0.0, "N": 0.97, "Sc": 0.0}}, "isotopes": {"¹¹B": {"I": "3/2", "γ/2π_MHz/T": 13.663, "Q_barn": 0.04059, "natural_abundance_percent": 80.1, "tests_on_radicals": {"with s-like spin": {"all_electron_a_in_HSE06_MHz": 375, "VASP's_error_percent": {"HSE06": 1, "r²SCAN": 2, "PBEsol": 4}}, "with pure p spin": {"all_electron_a_in_HSE06_MHz": -22.0, "VASP's_error_percent": {"HSE06": 99, "r²SCAN": -81, "PBEsol": 5}}, "VASP's_error_in_b_in_HSE06_percent": 2}}, "⁴⁵Sc": {"I": "7/2", "γ/2π_MHz/T": 10.359, "Q_barn": -0.22, "natural_abundance_percent": 100.0, "tests_on_radicals": {"with pure d spin": {"all_electron_a_in_HSE06_MHz": -230, "VASP's_error_percent": {"HSE06": 3, "r²SCAN": -24, "PBEsol": 4}}, "with s-like spin": {"all_electron_a_in_HSE06_MHz": 1569, "VASP's_error_percent": {"HSE06": -4, "r²SCAN": 1, "PBEsol": -4}}, "VASP's_error_in_b_in_HSE06_percent": 13}}, "¹⁴N": {"I": "1", "γ/2π_MHz/T": 3.078, "Q_barn": 0.02044, "natural_abundance_percent": 99.632, "tests_on_radicals": {"with s-like spin": {"all_electron_a_in_HSE06_MHz": 127, "VASP's_error_percent": {"HSE06": 2, "r²SCAN": 13, "PBEsol": 5}}, "with pure p spin": {"all_electron_a_in_HSE06_MHz": 26.2, "VASP's_error_percent": {"HSE06": 6, "r²SCAN": 67, "PBEsol": 22}}, "VASP's_error_in_b_in_HSE06_percent": 3}}, "²⁷Al": {"I": "5/2", "γ/2π_MHz/T": 11.103, "Q_barn": 0.1466, "natural_abundance_percent": 100.0, "tests_on_radicals": {"with s-like spin": {"all_electron_a_in_HSE06_MHz": 640, "VASP's_error_percent": {"HSE06": -1, "r²SCAN": -5, "PBEsol": 0}}, "with pure p spin": {"all_electron_a_in_HSE06_MHz": -118, "VASP's_error_percent": {"HSE06": 4, "r²SCAN": 11, "PBEsol": -4}}, "VASP's_error_in_b_in_HSE06_percent": 0}}}, "about_the_shells": "No symmetry was imposed on the runs. The approximate point group has those of the crystal's operations that keep the nearby atoms within 0.07 Å (0.2 Å in a flexible network, if its bonds match), and the main spins and their couplings within 15%, in HSE06 or on a mesh if one was run. Spins and tensors are averaged over it, since the supercell and its k-point often have less symmetry than the defect. Where they split like nuclei by more than that, the group found is too low. A shell is the nuclei of one element that lie about as far from the defect's middle and whose principal values match within about 5% of the largest, by symmetry or by chance. Its values are their mean, and its place, neighbours and axis are those of one of them. Only the defect's own atoms, those with the most spin and the most strongly coupled are given, and none that lies nearly as close to the defect's image in the next cell. The values are for one frozen structure, whose spin can be gathered on fewer atoms than ESR finds. A real centre that hops or tunnels between like distortions shows their average, and one on another of the host's sites may differ.", "approximate_point_group": "Cs", "shells": [{"nucleus": "¹¹B", "count": 1, "role": "the defect's own", "place_Å": "0.00 -1.15 -1.10", "from_the_nearest_atom_with_the_most_spin_Å": 2.77, "neighbours": "3 N at 1.48 to 1.53 Å", "spin_on_each_atom": {"HSE06": 0.001, "DD-PBE0": 0.001, "r²SCAN": -0.002, "PBEsol": 0.003, "PBEsol on the mesh": 0.003}, "spin_in_its_sphere_in_HSE06": {"p": -0.004}, "isotropic_a_MHz": {"HSE06": 0.16, "DD-PBE0": 0.2, "r²SCAN": 0.03, "PBEsol": 1.33, "PBEsol on the mesh": 1.37}, "core's_part_of_a_in_HSE06_MHz": 0.83, "axial_b_MHz": {"HSE06": 0.68, "DD-PBE0": 0.67, "r²SCAN": 0.55, "PBEsol": 0.62, "PBEsol on the mesh": 0.63}, "principal_values_in_HSE06_MHz": [1.52, -0.58, -0.47], "axis_of_b_in_HSE06": "0.00 0.97 -0.25", "quadrupole_coupling_eQVzz/h_MHz": {"HSE06": 3.65, "DD-PBE0": 3.64, "r²SCAN": 3.61, "PBEsol": 3.36, "PBEsol on the mesh": 3.35}, "η_in_HSE06": 0.07}, {"nucleus": "⁴⁵Sc", "count": 1, "role": "the defect's own", "place_Å": "0.00 1.15 1.10", "from_the_nearest_atom_with_the_most_spin_Å": 3.01, "neighbours": "4 N at 2.03 to 2.12 Å", "spin_on_each_atom": {"HSE06": -0.001, "DD-PBE0": -0.001, "r²SCAN": -0.001, "PBEsol": -0.001, "PBEsol on the mesh": 0.0}, "spin_in_its_sphere_in_HSE06": {"d": -0.001}, "isotropic_a_MHz": {"HSE06": -0.7, "DD-PBE0": -0.61, "r²SCAN": 0.38, "PBEsol": 1.65, "PBEsol on the mesh": 1.58}, "core's_part_of_a_in_HSE06_MHz": 0.15, "axial_b_MHz": {"HSE06": 0.68, "DD-PBE0": 0.68, "r²SCAN": 0.68, "PBEsol": 0.7, "PBEsol on the mesh": 0.69}, "principal_values_in_HSE06_MHz": [-1.51, -1.25, 0.66], "axis_of_b_in_HSE06": "0.00 -0.57 0.82", "quadrupole_coupling_eQVzz/h_MHz": {"HSE06": -11.6, "DD-PBE0": -11.6, "r²SCAN": -11.6, "PBEsol": -10.8, "PBEsol on the mesh": -10.8}, "η_in_HSE06": 0.42}, {"nucleus": "¹⁴N", "count": 1, "role": "the one with the most spin in HSE06", "place_Å": "0.00 1.51 -1.89", "neighbours": "3 Al at 1.89 to 1.93 Å", "spin_on_each_atom": {"HSE06": 0.816, "DD-PBE0": 0.813, "r²SCAN": 0.785, "PBEsol": 0.685, "PBEsol on the mesh": 0.688}, "spin_in_its_sphere_in_HSE06": {"s": 0.019, "p": 0.511}, "isotropic_a_MHz": {"HSE06": 25.2, "DD-PBE0": 24.7, "r²SCAN": 47.6, "PBEsol": 18.1, "PBEsol on the mesh": 18.3}, "core's_part_of_a_in_HSE06_MHz": -36.6, "axial_b_MHz": {"HSE06": 36.9, "DD-PBE0": 36.8, "r²SCAN": 36.2, "PBEsol": 30.9, "PBEsol on the mesh": 31.0}, "principal_values_in_HSE06_MHz": [98.9, -11.8, -11.6], "axis_of_b_in_HSE06": "0.00 0.95 -0.30", "quadrupole_coupling_eQVzz/h_MHz": {"HSE06": 5.7, "DD-PBE0": 5.69, "r²SCAN": 5.48, "PBEsol": 4.8, "PBEsol on the mesh": 4.81}, "η_in_HSE06": 0.08}, {"nucleus": "²⁷Al", "count": 2, "place_Å": "1.65 2.20 -1.26", "from_the_nearest_atom_with_the_most_spin_Å": 1.89, "neighbours": "4 N at 1.86 to 1.89 Å", "spin_on_each_atom": {"HSE06": 0.0, "DD-PBE0": 0.0, "r²SCAN": -0.002, "PBEsol": 0.002, "PBEsol on the mesh": 0.001}, "spin_in_its_sphere_in_HSE06": {"s": -0.003, "p": -0.005, "d": 0.005}, "isotropic_a_MHz": {"HSE06": -26.8, "DD-PBE0": -26.7, "r²SCAN": -27.6, "PBEsol": -22.7, "PBEsol on the mesh": -22.3}, "axial_b_MHz": {"HSE06": 1.36, "DD-PBE0": 1.36, "r²SCAN": 1.05, "PBEsol": 0.98, "PBEsol on the mesh": 1.0}, "principal_values_in_HSE06_MHz": [-28.6, -27.7, -24.1], "axis_of_b_in_HSE06": "0.91 0.20 0.35", "quadrupole_coupling_eQVzz/h_MHz": {"HSE06": -4.34, "DD-PBE0": -4.34, "r²SCAN": -4.1, "PBEsol": -4.03, "PBEsol on the mesh": -3.95}, "η_in_HSE06": 0.85}, {"nucleus": "²⁷Al", "count": 1, "place_Å": "0.00 1.26 -3.80", "from_the_nearest_atom_with_the_most_spin_Å": 1.93, "neighbours": "4 N at 1.87 to 1.93 Å", "spin_on_each_atom": {"HSE06": 0.001, "DD-PBE0": 0.001, "r²SCAN": -0.001, "PBEsol": 0.002, "PBEsol on the mesh": 0.002}, "spin_in_its_sphere_in_HSE06": {"s": -0.003, "p": -0.005, "d": 0.004}, "isotropic_a_MHz": {"HSE06": -23.5, "DD-PBE0": -23.4, "r²SCAN": -24.2, "PBEsol": -19.7, "PBEsol on the mesh": -19.9}, "axial_b_MHz": {"HSE06": 1.13, "DD-PBE0": 1.13, "r²SCAN": 0.97, "PBEsol": 0.98, "PBEsol on the mesh": 0.96}, "principal_values_in_HSE06_MHz": [-25.0, -24.3, -21.2], "axis_of_b_in_HSE06": "0.00 0.49 0.87", "quadrupole_coupling_eQVzz/h_MHz": {"HSE06": 6.27, "DD-PBE0": 6.26, "r²SCAN": 5.86, "PBEsol": 5.53, "PBEsol on the mesh": 5.47}, "η_in_HSE06": 0.0}, {"nucleus": "¹⁴N", "count": 2, "place_Å": "-1.57 3.96 -1.86", "from_the_nearest_atom_with_the_most_spin_Å": 2.91, "neighbours": "4 Al at 1.87 to 1.90 Å", "spin_on_each_atom": {"HSE06": 0.041, "DD-PBE0": 0.042, "r²SCAN": 0.047, "PBEsol": 0.059, "PBEsol on the mesh": 0.058}, "spin_in_its_sphere_in_HSE06": {"s": 0.002, "p": 0.031}, "isotropic_a_MHz": {"HSE06": 3.48, "DD-PBE0": 3.42, "r²SCAN": 4.39, "PBEsol": 2.22, "PBEsol on the mesh": 2.34}, "core's_part_of_a_in_HSE06_MHz": -2.26, "axial_b_MHz": {"HSE06": 2.42, "DD-PBE0": 2.44, "r²SCAN": 2.76, "PBEsol": 3.14, "PBEsol on the mesh": 3.08}, "principal_values_in_HSE06_MHz": [8.33, 1.06, 1.06], "axis_of_b_in_HSE06": "-0.54 0.84 -0.02", "quadrupole_coupling_eQVzz/h_MHz": {"HSE06": 0.13, "DD-PBE0": 0.13, "r²SCAN": 0.17, "PBEsol": 0.23, "PBEsol on the mesh": 0.22}, "η_in_HSE06": 0.7}, {"nucleus": "²⁷Al", "count": 2, "place_Å": "3.12 4.84 -1.25", "from_the_nearest_atom_with_the_most_spin_Å": 4.61, "neighbours": "4 N at 1.88 to 1.90 Å", "spin_on_each_atom": {"HSE06": 0.004, "DD-PBE0": 0.004, "r²SCAN": 0.004, "PBEsol": 0.005, "PBEsol on the mesh": 0.005}, "spin_in_its_sphere_in_HSE06": {"p": 0.002, "d": 0.001}, "isotropic_a_MHz": {"HSE06": 3.49, "DD-PBE0": 3.65, "r²SCAN": 4.04, "PBEsol": 2.78, "PBEsol on the mesh": 3.72}, "axial_b_MHz": {"HSE06": 1.17, "DD-PBE0": 1.19, "r²SCAN": 1.31, "PBEsol": 1.5, "PBEsol on the mesh": 1.47}, "principal_values_in_HSE06_MHz": [5.84, 2.33, 2.31], "axis_of_b_in_HSE06": "0.81 0.46 0.36", "quadrupole_coupling_eQVzz/h_MHz": {"HSE06": -1.59, "DD-PBE0": -1.59, "r²SCAN": -1.57, "PBEsol": -1.58, "PBEsol on the mesh": -1.58}, "η_in_HSE06": 0.69}, {"nucleus": "¹⁴N", "count": 1, "place_Å": "0.00 -0.84 0.35", "from_the_nearest_atom_with_the_most_spin_Å": 3.25, "neighbours": "1 B at 1.48 Å, 2 Al at 1.93 Å and 1 Sc at 2.12 Å", "spin_on_each_atom": {"HSE06": 0.022, "DD-PBE0": 0.022, "r²SCAN": 0.025, "PBEsol": 0.028, "PBEsol on the mesh": 0.029}, "spin_in_its_sphere_in_HSE06": {"s": 0.001, "p": 0.016}, "isotropic_a_MHz": {"HSE06": 1.47, "DD-PBE0": 1.42, "r²SCAN": 2.0, "PBEsol": 1.02, "PBEsol on the mesh": 1.09}, "core's_part_of_a_in_HSE06_MHz": -1.2, "axial_b_MHz": {"HSE06": 1.31, "DD-PBE0": 1.32, "r²SCAN": 1.49, "PBEsol": 1.56, "PBEsol on the mesh": 1.6}, "principal_values_in_HSE06_MHz": [4.09, 0.17, 0.14], "axis_of_b_in_HSE06": "0.00 0.89 -0.46", "quadrupole_coupling_eQVzz/h_MHz": {"HSE06": 1.05, "DD-PBE0": 1.06, "r²SCAN": 1.07, "PBEsol": 0.92, "PBEsol on the mesh": 0.9}, "η_in_HSE06": 0.2}], "agreement_between_methods": {"about": "Each is against HSE06. The overlap is 1 − Σ|s − s′|/Σ(|s| + |s′|) over all atoms, and is 1 where their spins are the same. The counts and the mean are over the shells above that have a principal value of 5 MHz or more in HSE06, and the mean is of the changes' sizes, in the principal value whose axis lies nearest to that of HSE06's largest. DD-PBE0 has nearly HSE06's share of exact exchange in this host, so their agreement is little test.", "DD-PBE0": {"overlap_of_the_atoms'_spins": 1.0, "shells_with_the_same_sign_of_a": "5 of 5", "same_strongest_shell": true, "mean_change_in_the_largest_principal_value_percent": 1}, "r²SCAN": {"overlap_of_the_atoms'_spins": 0.96, "shells_with_the_same_sign_of_a": "5 of 5", "same_strongest_shell": true, "mean_change_in_the_largest_principal_value_percent": 12}, "PBEsol": {"overlap_of_the_atoms'_spins": 0.87, "shells_with_the_same_sign_of_a": "5 of 5", "same_strongest_shell": true, "mean_change_in_the_largest_principal_value_percent": 11}}, "host_crystal": {"space_group": "P6_3mc", "primitive_cell_Å": ["3.1071 0.0000 0.0000", "-1.5536 2.6908 0.0000", "0.0000 0.0000 4.9789"], "supercell_matrix": [[-4, 0, 0], [1, -2, 2], [2, 5, 0]], "nearest_image_Å": 12.4}, "run_times": ["a rough start in PBEsol or PBEsol+U, an HSE06 relaxation, and the couplings in HSE06 and then in the three other methods, and in PBEsol on a mesh, in VASP (160 atoms): 3,736 s on 16 vCPUs (AMD EPYC)."]}